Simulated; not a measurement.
{"formula": "CeTe3", "space_group": "Cmcm", "property": "a calculation that gave no result", "of": "relaxed structure and ground state", "method": {"name": "vdW-DF2", "program": "VASP 6.6.1", "in_general": "The crystal is relaxed with density functional theory in VASP, a plane-wave PAW code, using vdW-DF2, a nonlocal van der Waals functional, with spin. DFT starts from a learned potential's guess (PET-MAD or PET-OMat) where that lies near the starting structure, and from the starting structure too where the guess goes far. A few collinear magnetic orders are tried wherever a moment survives, and the relaxation keeps the starting symmetry unless such an order lowers it. All this is at 0 K, for perfectly ordered crystals, without zero-point energy, spin–orbit coupling or a Hubbard U. VASP gives the energies, forces and stresses, and our own optimiser moves the atoms and the cell, with the stress corrected for the finite cutoff."}, "notes": ["Its times may leave out other runs that it had begun."], "structure": {"relaxed_in": null, "starting_structure": "a calculated one from the Materials Project", "before_relaxation": {"space_group": "Cmcm", "cell": {"a": 4.391, "b": 26.255, "c": 4.393}, "sites": [["Ce", "4c", 0, 0.1689, 0.25], ["Te", "4c", 0, 0.2951, 0.25], ["Te", "4c", 0, 0.5741, 0.25], ["Te", "4c", 0, 0.9261, 0.25]]}}, "notes_on_the_results": {"notes": ["The electrons settled in another state when the bands were calculated."]}, "run_times": {"this_calculation": ["VASP, vdW-DF2 single point, 8 runs (8 atoms): from 46 s (96 k-points, light settings) to 7.6 min (144 k-points, spin-polarised) on 16 vCPUs, summing to 27 min.", "VASP, vdW-DF2 single point, 6 runs (16 atoms, spin-polarised, light settings): from 3.6 min (48 k-points) to 41 min (50 k-points) on 32 vCPUs, summing to 63 min.", "The learned potential PET-OMat, finite-difference Hessian to precondition DFT's relaxation, 5 runs (8 atoms): 8 to 11 s each on 4 vCPUs, summing to 45 s.", "VASP, vdW-DF2 relaxation, 6 runs (8 atoms, spin-polarised): from 22 min (80 k-points, 3 steps) to 59 min (80 k-points, 7 steps) on 16 vCPUs, summing to 3.7 h.", "VASP, vdW-DF2 single point with band energies, 3 runs (8 atoms, 144 k-points, bands at 102 k-points, spin-polarised): 6.2 to 14 min each on 16 vCPUs, summing to 26 min.", "Together these used 107 vCPU-hours."]}}